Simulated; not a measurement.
{"formula": "La2NbPt3Ge4", "space_group": "P-4m2", "property": "orbital make-up of the electronic states", "method": {"name": "r²SCAN, with Löwdin's projections of the states", "program": "our DFT code", "known_error": "In our tests on 61 crystals, our DFT code and VASP agreed within 0.05 eV on a centre and 1 point on a share nine times in ten, but another choice of orbitals often changes a share by 10 to 60% of itself, and typically moves a centre by 0.1 eV, or by 0.3 for an early metal's d and 0.7 for a metal's p."}, "notes": ["Our DFT code projects the states on free atoms' orbitals, made orthogonal by Löwdin's method, and our own script averages over energy, so counts and shares are approximate.", "A shell's centre is the mean energy of the middle 80% of its filled states, over all its element's atoms, and its marks are the means around their 10% and 90% points. Its count includes its share of the bonds, so a formally empty shell has one too.", "Energies are from the Fermi level, and states are counted down to −12 eV, or −17 for La 5d, Nb 4d, Ge 4s and Ge 4p. A shell may have gaps between its marks, so its centre is a mean and needn't be a level. Weight in a distant band can pull a mark far out, and the centre too.", "Densities of states are of both spins, and are converged to about 5%, except beside narrow peaks and in dips. Those at the Fermi level are averaged over about 0.1 eV, so beside a steep edge they take in its tail.", "The rest of the states lies in shells that aren't named, such as most elements' outer s, or in no orbital, as between the atoms. Most metals' empty p shells aren't projected on, so their neighbours' counts and shares take in part of that weight.", "The d shell of La is wide enough to take in part of the neighbours' states, so its weight in the filled states and at the Fermi level can be too high.", "The f shell of La is empty in the free atom, so its count is mixed in from other states, and its weight in the filled states and at the Fermi level depends much on the projection.", "These states are calculated without spin–orbit coupling, which would split Pt 5d."], "caution": "The crystal's structure or ground state is in some doubt; see the notes after the results.", "structure": {"cell": {"a": 4.332, "c": 10.596}, "sites": [["La", "2g", 0, 0.5, 0.2637], ["Nb", "1a", 0, 0, 0], ["Pt", "1b", 0.5, 0.5, 0], ["Pt", "2g", 0, 0.5, 0.6201], ["Ge", "1c", 0.5, 0.5, 0.5], ["Ge", "1d", 0, 0, 0.5], ["Ge", "2g", 0, 0.5, 0.8601]], "relaxed_in": "r²SCAN", "starting_structure": "a calculated one from the Alexandria database"}, "values": {"filled_shells": {"La 5d": {"electrons_per_atom": 2.1, "centre_eV": -2.86, "lower_mark_eV": -8.1, "upper_mark_eV": -0.5}, "La 4f": {"electrons_per_atom": 0.2, "centre_eV": -1.97, "lower_mark_eV": -5.4, "upper_mark_eV": -0.4}, "Nb 4d": {"electrons_per_atom": 4.3, "centre_eV": -2.16, "lower_mark_eV": -5.9, "upper_mark_eV": -0.4}, "Pt 5d": {"electrons_per_atom": 8.9, "centre_eV": -3.95, "lower_mark_eV": -5.7, "upper_mark_eV": -2.0}, "Ge 4s": {"electrons_per_atom": 1.4, "centre_eV": -9.12, "lower_mark_eV": -11.0, "upper_mark_eV": -3.3}, "Ge 4p": {"electrons_per_atom": 2.8, "centre_eV": -3.51, "lower_mark_eV": -6.4, "upper_mark_eV": -0.9}}, "states_at_the_fermi_level_per_eV_per_atom": 0.36, "mean_states_per_eV_per_atom_in_ranges_from_the_fermi_level": {"−1.5 to 0 eV": 0.51, "−0.3 to 0 eV": 0.29, "0 to 0.3 eV": 0.59, "0 to 1.5 eV": 0.48}, "shares_at_the_fermi_level_percent": {"Nb 4d": 36, "La 5d": 18, "Ge 4p": 18, "Pt 5d": 16, "Ge 4s": 4, "La 4f": 3, "the rest": 6}, "states_at_the_fermi_level_per_eV_per_atom_of_its_element": {"La 5d": 0.32, "La 4f": 0.048, "Nb 4d": 1.29, "Pt 5d": 0.19, "Ge 4s": 0.032, "Ge 4p": 0.16}}, "ground_state": {"method": "r²SCAN", "program": "our DFT code", "energy_above_hull_meV_per_atom": 49, "magnetic_order": "antiferromagnetic", "kind_of_order_is_decided_in_this_method": false}, "notes_on_the_results": {"notes": ["Within 1.5 eV of the Fermi level the density of states, per eV and atom and averaged over about 0.1 eV, is highest (0.84) at +0.80 eV. It stays above half of that from +0.63 to +1.08 eV. Within 1.5 eV of the Fermi level it is lowest (0.21) at +1.35 eV.", "The remaining notes are on the crystal's structure and ground state.", "The magnetic order is undecided, since the lowest states are too close to rank with confidence. Only some starts reach its moments, and DFT often gives such a metal moments that the real one lacks, so this one's may not be real."]}, "run_times": {"this_property": ["Our DFT code, r²SCAN single point with density of states, 2 runs (20 atoms, 900-point k-mesh for the density of states, spin-polarised): 2.6 min (507 k-points) and 2.9 min (192 k-points) on 16 vCPUs (AMD EPYC)."]}}